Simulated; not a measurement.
{"formula": "Ti3AlC2", "space_group": "P6_3/mmc", "property": "Seebeck coefficient against doping and temperature", "of": {"carriers": "electrons"}, "method": {"name": "Boltzmann equation at a constant relaxation time, on r²SCAN's bands with spin–orbit coupling", "program": "The DFT code and BoltzTraP2 26.3.1", "known_error": "In our tests on six undoped semimetals at 300 K, it had the wrong sign in four, and missed the measured coefficients by 9 to 177 μV/K. In later tests with the DFT code on ScAs and WSi₂, whose bands overlap by over 1 eV, it had the right signs, and missed their small coefficients by up to 7 μV/K. Our only test on a doped crystal whose bands overlap by over 0.1 eV in r²SCAN was Cu₃SbSe₄, which is really a semiconductor, and there it missed measured coefficients by up to 340 μV/K. Our checks add no k-points between the lines that a note describes, so a value can occasionally be off by several times what they show, above all where many bands cross near an edge, as in a supercell."}, "notes": ["Each mass is that of one parabolic band with as many electrons and the same conductivity or Seebeck coefficient. Those are of the electrons alone, and count the undoped crystal's own among them. The Seebeck mass is null where no such band was found.", "The values without an axis are for grains of all orientations side by side.", "While one sign of carrier conducts, the coefficient depends on how the relaxation time changes with energy, and not on its length. The second set of values has scattering in proportion to the density of states, which in doped crystals missed measurements by more, nearly always falling short, and sometimes had the wrong sign. Among undoped semimetals it had the measured sign in CoSi, NbP, NbAs, TaAs and ScAs, but on r²SCAN's bands not in Fe₂VAl.", "Doping only moves the Fermi level in the static crystal's bands, which is crude at 10²¹ per cm³. Phonon drag and polarons are left out, and whether the crystal can be so doped or so heated isn't calculated."], "caution": "Some of these results are doubtful; see the notes after them.", "structure": {"cell": {"a": 3.069, "c": 18.631}, "sites": [["Ti", "2a", 0, 0, 0], ["Ti", "4f", "1/3", "2/3", 0.1271], ["Al", "2b", 0, 0, 0.25], ["C", "4f", "1/3", "2/3", 0.5694]], "relaxed_in": "r²SCAN", "starting_structure": "a calculated one from the Materials Project"}, "values": {"net_doping_per_cm3": [1e+18, 1e+19, 1e+20, 1e+21], "seebeck_coefficient_microvolt_per_K": {"300 K": [12, 12, 12, 9], "600 K": [18, 18, 18, 14], "900 K": [22, 22, 22, 18]}, "seebeck_coefficient_with_scattering_by_density_of_states_microvolt_per_K": {"300 K": [9, 9, 8, -2], "600 K": [12, 12, 12, 6], "900 K": [15, 15, 15, 13]}, "seebeck_coefficient_by_axis_microvolt_per_K": {"a": {"300 K": [14, 14, 14, 11], "600 K": [22, 22, 21, 18], "900 K": [26, 26, 26, 24]}, "c": {"300 K": [-8, -8, -9, -15], "600 K": [-12, -12, -14, -25], "900 K": [-17, -17, -18, -27]}}, "conductivity_over_relaxation_time_1e18_per_ohm_m_s": {"300 K": [220, 220, 220, 200], "600 K": [220, 220, 220, 210], "900 K": [230, 230, 230, 220]}, "conductivity_over_relaxation_time_by_axis_1e18_per_ohm_m_s": {"a": {"300 K": [300, 300, 300, 280], "600 K": [310, 310, 300, 290], "900 K": [310, 310, 310, 300]}, "c": {"300 K": [57, 57, 57, 61], "600 K": [62, 62, 63, 66], "900 K": [68, 68, 69, 72]}}, "undoped_seebeck_coefficient_microvolt_per_K": {"300 K": 12, "600 K": 18, "900 K": 22}, "undoped_seebeck_coefficient_with_scattering_by_density_of_states_microvolt_per_K": {"300 K": 9, "600 K": 12, "900 K": 15}, "undoped_seebeck_coefficient_by_axis_microvolt_per_K": {"a": {"300 K": 14, "600 K": 22, "900 K": 26}, "c": {"300 K": -8, "600 K": -12, "900 K": -17}}, "undoped_conductivity_over_relaxation_time_1e18_per_ohm_m_s": {"300 K": 220, "600 K": 220, "900 K": 230}, "undoped_conductivity_over_relaxation_time_by_axis_1e18_per_ohm_m_s": {"a": {"300 K": 300, "600 K": 310, "900 K": 310}, "c": {"300 K": 57, "600 K": 62, "900 K": 68}}, "undoped_carriers_of_each_sign_per_cm3": {"300 K": 7.9e+21, "600 K": 7.9e+21, "900 K": 8e+21}, "fermi_level_above_the_conduction_band_bottom_eV": {"300 K": [1.07, 1.07, 1.07, 1.11], "600 K": [1.07, 1.07, 1.08, 1.12], "900 K": [1.07, 1.07, 1.08, 1.12]}, "conductivity_mass_in_electron_masses": {"300 K": [2.3, 2.3, 2.3, 2.4], "600 K": [2.2, 2.2, 2.2, 2.3], "900 K": [2.1, 2.1, 2.1, 2.2]}, "seebeck_mass_in_electron_masses": {"300 K": [null, null, null, null], "600 K": [null, null, null, 0.39], "900 K": [null, null, null, 0.29]}, "overlap_of_these_bands_eV": 1.9}, "ground_state": {"method": "r²SCAN", "program": "dft", "energy_above_hull_meV_per_atom": 0, "magnetic_order": "none"}, "notes_on_the_results": {"notes": ["The undoped crystal's own electrons and holes change the coefficient by 10 μV/K or more up to 10²¹ per cm³ at 300 K, up to 10²¹ at 600 K and up to 10²¹ at 900 K, and the second set's often at heavier doping and lower temperature too. Those values, of which some even have their sign reversed, hang on the overlap, and on giving electrons and holes the same relaxation time. r²SCAN can close a real gap. HSE06 gives these bands no gap.", "The bands have an overlap of 1.90 eV, against an overlap of 1.90 eV without spin–orbit coupling. A narrow gap or an overlap can change much with the method, and these results with it.", "The sums count the calculated bands' states within 1.2 eV of the band edges, with BoltzTraP2's limit on the Fermi function's argument (fd._FD_XMAX) set to 60. For the second set, our script finds the mean squared velocity at each energy in bins of 0.005 meV, on up to eight randomly shifted k-meshes.", "BoltzTraP2 interpolated the bands from 1,863 k-points that symmetry leaves distinct, and misses further points in and around the overlap by about 2 meV. The crystal's lattice planes lie up to 18.6 Å apart, so each k-point near a band edge was put on a line of 16 across the zone, at right angles to those planes. As a check, the sums were repeated with lines of half as many, and with a Fourier series that is smoother from one line to the next, and on a coarser mesh of the interpolated bands, each time with other random shifts. That changes the given tables of Seebeck coefficients and conductivities by 3% or less, with a coefficient's size taken as at least 86 μV/K and at most 500.", "If the real crystal has a gap, even HSE06 may leave it too narrow or closed, since the structure was relaxed without one, which can move the bonds that set it.", "The undoped values hang on the overlap, and the coefficient above all on the assumption that electrons and holes have the same relaxation time.", "No doping that was calculated gives the coefficient the carriers' own sign, so they have no power factor."]}, "run_times": {"this_property": ["r²SCAN+SOC single point with band energies, 9 runs (12 atoms, 588 k-points): from 15 s (bands at 38 k-points) to 61 s (bands at 236 k-points) on 16 vCPUs, summing to 5.1 min.", "BoltzTraP2, band interpolation and Boltzmann transport, 4 runs (12 atoms, 20 bands): from 86 s (1,447 irreducible k-points) to 2.2 min (1,863 irreducible k-points) on 4 vCPUs (AMD EPYC), summing to 7.3 min.", "Together these used 1.8 vCPU-hours."]}}